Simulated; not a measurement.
{"formula": "BaBiO(AsO4)", "space_group": "P-1", "property": "lattice thermal conductivity", "of": {"temperature_K": 600}, "method": {"name": "the phonons' Boltzmann equation with three-phonon, four-phonon and isotope scattering, and wave-like tunnelling between branches, on forces from r²SCAN", "program": "The DFT code, phono3py 4.13 and FourPhonon 1.3, with our own scripts for the force constants", "known_error": "In our test of r²SCAN near 300 K on 7 crystals with such strongly damped phonons, it was typically a factor of 1.4 from the measured value, and mostly too low."}, "notes": ["The crystal is taken as perfectly ordered, and any mixing of its elements on one kind of site, as in a solid solution, would usually lower the conductivity, and greatly if their masses differ widely.", "The conductivity is a mean over directions, for the perfect lattice as it is at 0 K, whether or not that survives to this temperature.", "The force constants were fitted to the forces in 142 randomly displaced supercells, with Born charges found by perturbation theory with r²SCAN.", "The strongest bonds set the cubic forces' share, which says little of a loosely held atom.", "The carriers' medians are weighted by the heat that each mode carries, and that of the free path needn't be the product of the other two. These medians follow whichever modes still carry the heat, so more scattering can raise them.", "Branches are counted from the lowest at each wavevector.", "The phonons' mesh has 441 wavevectors, and a listed mode's share of the heat is that of all its equivalent wavevectors together. The modes nearest Γ also stand for the longer waves that the mesh misses, so their shares, and those of the lowest frequencies, depend on the mesh. The four-phonon rates are sampled at random, so the lifetime and share of a mode that is scattered mostly that way can be far off.", "Tunnelling between branches is in the conductivity, and is left out of the shares of the heat and of the medians.", "Wavevectors q are in the reciprocal axes of the conventional cell.", "The vibrations are calculated without spin–orbit coupling, which can shift them with such heavy atoms.", "The remaining notes are on the crystal's structure and ground state.", "With spin–orbit coupling a gap in r²SCAN is usually too narrow, so it needn't be nearer the real one than the gap without."], "caution": "Some of these results are doubtful; see the notes after them.", "values": {"conductivity_W_per_m_K": 1.3, "conductivity_by_axis_W_per_m_K": {"a": 1.3, "b": 1.5, "c": 1.1}, "principal_conductivities_W_per_m_K": [0.91, 1.4, 1.6], "isotopically_pure_conductivity_W_per_m_K": 1.3, "conductivity_in_100_nm_grains_W_per_m_K": 1.2, "conductivity_by_axis_within_one_100_nm_grain_W_per_m_K": {"a": 1.1, "b": 1.3, "c": 0.96}, "frequency_below_which_heat_is_carried_in_100_nm_grains_cm-1": {"50%": 40, "90%": 420}, "percent_of_heat_by_the_lowest_three_branches_in_100_nm_grains": 69, "lattice_thermal_diffusivity_mm2_per_s": 0.59, "isochoric_heat_capacity_MJ_per_m3_K": 2.23, "heat_carriers": {"median_free_path_nm": 11, "median_speed_km_per_s": 2.1, "median_lifetime_ps": 4.9, "percent_of_heat_capacity_that_carries_half_the_heat": 0.84}, "frequency_below_which_heat_is_carried_cm-1": {"50%": 36, "90%": 374}, "percent_of_heat_by_frequency_cm-1": {"0 to 100": 83, "100 to 200": 4, "200 to 300": 2, "300 to 400": 2, "400 to 500": 3, "500 to 600": 1, "600 to 700": 0, "700 to 800": 4, "over 800": 1}, "percent_of_heat_by_branch": {"1": 28, "2": 28, "3": 18, "4": 2, "5": 1, "6": 1, "7 to 48": 21}, "modes_that_carry_the_most_heat": [{"branch": 2, "at": "q = (1/9, 0, 0)", "equivalent_wavevectors": 2, "frequency_cm-1": 14, "speed_km_per_s": 2.2, "lifetime_ps": 39, "percent_of_heat": 2.2}, {"branch": 3, "at": "q = (1/9, 0, 0)", "equivalent_wavevectors": 2, "frequency_cm-1": 25, "speed_km_per_s": 3.8, "lifetime_ps": 12, "percent_of_heat": 1.9}, {"branch": 2, "at": "q = (0, 0, 1/7)", "equivalent_wavevectors": 2, "frequency_cm-1": 18, "speed_km_per_s": 2.5, "lifetime_ps": 24, "percent_of_heat": 1.9}, {"branch": 2, "at": "q = (0, 1/7, 0)", "equivalent_wavevectors": 2, "frequency_cm-1": 20, "speed_km_per_s": 2.9, "lifetime_ps": 17, "percent_of_heat": 1.9}, {"branch": 1, "at": "q = (1/9, −1/7, 0)", "equivalent_wavevectors": 2, "frequency_cm-1": 13, "speed_km_per_s": 2.1, "lifetime_ps": 34, "percent_of_heat": 1.8}, {"branch": 3, "at": "q = (1/9, −1/7, 0)", "equivalent_wavevectors": 2, "frequency_cm-1": 32, "speed_km_per_s": 4.1, "lifetime_ps": 7.3, "percent_of_heat": 1.6}, {"branch": 3, "at": "q = (0, 1/7, 0)", "equivalent_wavevectors": 2, "frequency_cm-1": 30, "speed_km_per_s": 3.9, "lifetime_ps": 8.4, "percent_of_heat": 1.6}, {"branch": 2, "at": "q = (1/9, 0, −1/7)", "equivalent_wavevectors": 2, "frequency_cm-1": 16, "speed_km_per_s": 2.4, "lifetime_ps": 22, "percent_of_heat": 1.6}], "heat_capacity_weighted_anharmonic_linewidth_percent_of_frequency": 6.6, "cubic_forces_at_classical_thermal_displacements_percent_of_harmonic": 22, "four_phonon_percent_of_heat_carrying_phonons_scattering": 21, "tunnelling_percent_of_conductivity": 26}, "structure": {"cell": {"a": 6.257, "b": 7.193, "c": 7.257, "alpha": 106.93, "beta": 103.16, "gamma": 108.85}, "sites": [["Ba", "2i", 0.1871, 0.3371, 0.1311], ["Bi", "2i", 0.3872, 0.9521, 0.7444], ["As", "2i", 0.1777, 0.3537, 0.6523], ["O", "2i", 0.0229, 0.6374, 0.2312], ["O", "2i", 0.0423, 0.178, 0.4032], ["O", "2i", 0.2746, 0.9672, 0.9954], ["O", "2i", 0.3414, 0.5939, 0.6507], ["O", "2i", 0.3867, 0.294, 0.7913]], "relaxed_in": "r²SCAN", "starting_structure": "a guess, made by putting other elements into another crystal's structure, and relaxing or resizing it with learned potentials"}, "ground_state": {"method": "r²SCAN", "program": "dft", "energy_above_hull_meV_per_atom": 2, "magnetic_order": "none"}, "notes_on_the_results": {"notes": ["The direction of the lowest principal value lies 29° from c.", "The conductivity would be 24% higher without four-phonon scattering, and unchanged in the relaxation-time approximation.", "Our own correction for the longest sound waves, which phono3py's mesh samples poorly, gives 11% of the conductivity.", "The grains' walls are taken to scatter every phonon. The conductivity in grains includes 0.34 W/(m K) of tunnelling, which was calculated again with the walls' scattering added to the modes' widths. The values by axis within one grain include tunnelling.", "Tunnelling isn't calculated again for the mean values without four-phonon scattering and with one isotope of each element, but is held at 0.34 W/(m K).", "By the fitted force constants, the lowest optical mode at Γ is 58 cm⁻¹, with 66% of its kinetic energy on Ba, 14% on Bi and 11% on O; and the lowest mode of the waves that double the cell, at q = (0, 0, 1/2), is 28 cm⁻¹, moving the atoms mostly along b, with 44% of its kinetic energy on Bi, 31% on Ba, 13% on As and 13% on O. Under 40 cm⁻¹ the fit can be off by tens of cm⁻¹, and can hide a weak instability. A mode can be low because its atoms are heavy, so these shares needn't show which atom is held most loosely.", "At 600 K its phonons are strongly damped. Heat then also shifts their frequencies, which is left out, and can change the value by a third or more.", "A separate calculation of its harmonic spectrum, by frozen waves, found no imaginary mode at its own wavevectors.", "The remaining notes are on the crystal's structure and ground state.", "Without spin–orbit coupling, a wide gap in r²SCAN of an oxide of Bi is typically within about 10% of the measured edge of absorption."]}, "run_times": {"this_property": ["Drawing of randomly displaced supercells: 3 s on 4 vCPUs (AMD EPYC).", "r²SCAN single point, 40 runs: from 16 s (48 atoms, 4 k-points) to 27 s (80 atoms, 2 k-points) on 4 vCPUs (AMD EPYC), summing to 14 min.", "r²SCAN single point, 106 runs: from 8 s (48 atoms, 2×2×2 k-mesh) to 22 s (80 atoms, 2×2×2 k-mesh) on 16 vCPUs (AMD EPYC), summing to 21 min.", "r²SCAN DFPT permittivity and Born charges with their ground state (16 atoms, 36 k-points, further k-points of its own for the field's response): 32 s on 16 vCPUs (AMD EPYC).", "phono3py and FourPhonon, phonon Boltzmann transport with three-phonon scattering and randomly sampled four-phonon processes, after a fit of force constants to given forces (16 atoms, 441 three-phonon q-points): 12 min on 16 vCPUs (AMD EPYC).", "Together these used 9.8 vCPU-hours."]}}